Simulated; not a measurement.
{"formula": "Hf2WFe5B2", "space_group": "P4/mbm", "property": "electric field gradients and quadrupole couplings", "method": {"name": "r²SCAN", "program": "dft", "known_error": "In our tests on 74 crystals, none a known magnet or with a U, 83 quadrupole couplings lay typically 10% from the measured ones, but small ones can be far off, and in four salts with nearly degenerate d orbitals Fe's Mössbauer splittings were mostly 1.6 to 3 times too large."}, "notes": ["The gradients are for atoms at rest. Vzz is the tensor's principal value of largest size. A coupling is the size of eQVzz/h, for the isotope's tabulated quadrupole moment Q (Stone, IAEA, INDC(NDS)-0833, 2021). A site's number counts its element's sites in the structure's order.", "Spin–orbit coupling is left out, which can move the gradients at and beside Hf and W. In our tests it moved some heavy elements' by next to nothing, and Bi's in Bi₂Se₃ by over half.", "We haven't compared a gradient at W with measurement, so the known error doesn't cover it.", "The gradients are those of the magnetic state, whose order, uneven filling of the orbitals or slight distortion can give a site a gradient or an asymmetry that the structure's symmetry forbids. Where it makes a site's atoms differ, the largest is given. An NQR line leaves out the hyperfine field of that order, which would split it.", "The remaining notes are on the crystal's structure and ground state.", "r²SCAN puts the magnetic metals Cr, Fe and Co too low in energy beside many of their compounds, so one that has been made can seem unstable, most of all where that element is among its competing phases."], "caution": "Some of these results are doubtful; see the notes after them.", "structure": {"cell": {"a": 8.828, "c": 2.946}, "sites": [["Hf", "4g", 0.1749, 0.6749, 0], ["W", "2a", 0, 0, 0], ["Fe", "2c", 0, 0.5, 0.5], ["Fe", "8j", 0.0688, 0.2188, 0.5], ["B", "4g", 0.3819, 0.8819, 0]], "relaxed_in": "r²SCAN", "starting_structure": "a calculated one from the Alexandria database"}, "values": {"sites": {"Hf": {"Vzz_1e21_V_per_m2": -9.14, "asymmetry": 0.72, "isotope": "177Hf", "quadrupole_coupling_size_MHz": 745, "highest_NQR_line_MHz": 151}, "W": {"Vzz_1e21_V_per_m2": -5.85, "asymmetry": 0.0}, "Fe1": {"Vzz_1e21_V_per_m2": 4.55, "asymmetry": 0.21}, "Fe2": {"Vzz_1e21_V_per_m2": 4.91, "asymmetry": 0.64}, "B": {"Vzz_1e21_V_per_m2": 0.09, "asymmetry": 0.06, "Vzz_axis": "at right angles to c", "isotope": "11B", "quadrupole_coupling_size_MHz": 0.088, "highest_NQR_line_MHz": 0.044}}}, "ground_state": {"method": "r²SCAN", "program": "dft", "energy_above_hull_meV_per_atom": 160, "magnetic_order": "antiferromagnetic", "kind_of_order_is_decided_in_this_method": false}, "notes_on_the_results": {"notes": ["Among the atoms of B, Vzz lies along 2 different directions.", "By Löwdin's projections, B's p orbital along the axis of Vzz holds 0.96 electrons, and the two across it 0.93 each on average. These counts move charge from anions to cations, so they compare only between sites with like neighbours, and to about 0.03 electron. In our tests an imbalance of under 0.2 electron followed the gradient poorly.", "At Hf, W, Fe1 and Fe2, a coarser mesh of k-points may change the gradient by up to a quarter, or by 0.04 × 10²¹ V/m² where it is small.", "The remaining notes are on the crystal's structure and ground state.", "The magnetic order is undecided, since the lowest states are too close to rank with confidence. DFT often gives a metal weak moments that the real one lacks, so this one's may not be real."]}, "run_times": {"this_property": ["r²SCAN single point with electric field gradients, 2 runs (20 atoms, spin-polarised): 3.7 min (384 k-points) and 4.5 min (750 k-points) on 16 vCPUs (Intel Xeon).", "r²SCAN single point (20 atoms, 384 k-points, spin-polarised): 92 s on 16 vCPUs (AMD EPYC).", "Together these used 2.6 vCPU-hours."]}}